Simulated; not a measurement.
{"formula": "Zn7Ga12Al", "space_group": "R-3", "property": "electric field gradients and quadrupole couplings", "method": {"name": "r²SCAN", "program": "dft", "known_error": "In our tests on 74 crystals, 83 quadrupole couplings of various elements lay typically 10% from the measured ones, and within 25% four times in five, though small ones can be far off."}, "notes": ["The gradients are for atoms at rest. Vzz is the tensor's principal value of largest size. A coupling is the size of eQVzz/h, for the isotope's tabulated quadrupole moment Q (Stone, IAEA, INDC(NDS)-0833, 2021). A site's number counts its element's sites in the structure's order."], "caution": "Some of these results are doubtful; see the notes after them.", "structure": {"cell": {"a": 10.889, "c": 10.253}, "sites": [["Zn", "3a", 0, 0, 0], ["Zn", "18f", 0.0522, 0.5013, 0.1733], ["Ga", "18f", -0.0407, 0.2037, 0.0896], ["Ga", "18f", -0.0109, 0.1412, 0.7251], ["Al", "3b", 0, 0, 0.5]], "relaxed_in": "r²SCAN", "starting_structure": "a calculated one from the Alexandria database"}, "values": {"sites": {"Zn1": {"Vzz_1e21_V_per_m2": 5.67, "asymmetry": 0.0, "isotope": "67Zn", "quadrupole_coupling_size_MHz": 16.7, "highest_NQR_line_MHz": 5.02}, "Zn2": {"Vzz_1e21_V_per_m2": -3.07, "asymmetry": 0.82, "isotope": "67Zn", "quadrupole_coupling_size_MHz": 9.07, "highest_NQR_line_MHz": 2.47}, "Ga1": {"Vzz_1e21_V_per_m2": 3.53, "asymmetry": 0.34, "isotope": "69Ga", "quadrupole_coupling_size_MHz": 14.6, "highest_NQR_line_MHz": 7.44}, "Ga2": {"Vzz_1e21_V_per_m2": -2.85, "asymmetry": 0.51, "isotope": "69Ga", "quadrupole_coupling_size_MHz": 11.8, "highest_NQR_line_MHz": 6.14}, "Al": {"Vzz_1e21_V_per_m2": 1.27, "asymmetry": 0.0, "Vzz_axis": "along c", "isotope": "27Al", "quadrupole_coupling_size_MHz": 4.49, "highest_NQR_line_MHz": 1.35}}}, "ground_state": {"method": "r²SCAN", "program": "dft", "energy_above_hull_meV_per_atom": 108, "magnetic_order": "none"}, "notes_on_the_results": {"notes": ["By Löwdin's projections, Al's p orbital along the axis of Vzz holds 0.66 electrons, and the two across it 0.94 each on average. These counts move charge from anions to cations, so they compare only between sites with like neighbours, and to about 0.03 electron. In our tests such counts followed large changes of a gradient, but not always those of about 10%.", "At Zn1, Zn2, Ga1 and Ga2, a coarser mesh of k-points may change the gradient by up to a quarter, or by 0.04 × 10²¹ V/m² where it is small.", "Where the asymmetry is near 1, Vzz's sign and axis say little.", "The remaining notes are on the crystal's structure and ground state.", "The crystal's relaxation moved far from the starting structure."]}, "run_times": {"this_property": ["r²SCAN single point with electric field gradients, 2 runs (20 atoms): 15 s (275 k-points) and 31 s (540 k-points) on 16 vCPUs.", "r²SCAN single point (20 atoms, 275 k-points): 32 s on 16 vCPUs (Intel Xeon).", "Together these used 21 vCPU-minutes."]}}